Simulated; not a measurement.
{"formula": "Pd2MnSn", "space_group": "Fm-3m", "property": "plasma frequency and Fermi velocity", "method": {"name": "r²SCAN", "program": "The DFT code and BoltzTraP2 26.3.1", "known_error": "In our tests on 28 metals, its plasma frequencies missed the measured ones by 13% in the median and were mostly too high, most of all in the magnets Fe and FeSn, at 1.7 and 2.6 times the measured."}, "notes": ["BoltzTraP2 interpolated the bands from 120 irreducible k-points. The sums over the Fermi surface are at 300 K, without spin–orbit coupling. The plasma frequency is Drude's, unscreened. All electrons are taken to have one mean free path λ, which isn't calculated. Correlations that make electrons heavier are left out.", "These are the figures of the magnetic order that is given, and can change much with that order.", "The remaining notes are on the crystal's structure and ground state.", "r²SCAN can give a metal moments that are too large, or that the real one lacks, and can choose the wrong order."], "values": {"plasma_frequency_eV": 6.8, "rms_fermi_velocity_1e5_m_per_s": 8.75, "resistivity_times_mean_free_path_1e-16_ohm_m2": 9.57, "spin_polarisation_of_current_percent": 33}, "structure": {"cell": {"a": 6.39}, "sites": [["Pd", "8c", 0.25, 0.25, 0.25], ["Mn", "4a", 0, 0, 0], ["Sn", "4b", 0.5, 0.5, 0.5]], "relaxed_in": "r²SCAN", "starting_structure": "a measured one from the Crystallography Open Database"}, "ground_state": {"method": "r²SCAN", "program": "dft", "energy_above_hull_meV_per_atom": 0, "magnetic_order": "ferromagnetic"}, "notes_on_the_results": {"notes": ["The mean plasma frequency is 5.55 eV for the majority spin and 3.94 eV for the minority spin, which add in squares. In these sums the two spins have 0.17 and 0.21 states per eV and atom, with root-mean-square velocities of 10.6 and 6.82 × 10⁵ m/s. With one relaxation time, the current's spin polarisation is 33%, in favour of the majority spin."]}, "run_times": {"this_property": ["r²SCAN single point with band energies, 2 runs (4 atoms, 16×16×16 k-mesh, spin-polarised): 41 s (bands at 120 k-points) and 44 s (bands at 47 k-points) on 4 vCPUs.", "r²SCAN single point with band energies (4 atoms, 16×16×16 k-mesh, bands at 320 k-points, spin-polarised): 32 s on 16 vCPUs (AMD EPYC).", "BoltzTraP2, band interpolation and Boltzmann transport, 2 runs (4 atoms, 7 bands): 13 s (47 irreducible k-points) and 14 s (120 irreducible k-points) on 4 vCPUs (Intel Xeon).", "Together these used 16 vCPU-minutes."]}}